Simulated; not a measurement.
{"material": "amorphous Hf₄₆Si₃₀Zr₁₅Y₉ oxide", "family": "amorphous high-κ oxides", "design": {"base": "Hf", "second": "Zr", "second_percent": 15, "third": "Y", "third_percent": 9, "fourth": "Si", "fourth_percent": 30, "nitrogen": 0}, "nominal_atomic_percent": {"Hf": 15.57, "O": 66.16, "Si": 10.15, "Y": 3.05, "Zr": 5.08}, "method": "The learned potential PET-MAD-S 1.6 cooled 6 melts of about 100 atoms (starting temperature 4100 to 4500 K) at 91 to 99 K/ps, with its pressure corrected to DFT's, to 45% of their starting temperature, and then to 300 K in a few ps. r²SCAN+rVV10 then relaxed each glass's atoms and volume at 0 K. Springs kept the hot anions from pairing. So fast a quench leaves more disorder than a real glass has, and the composition may really crystallise or unmix. VASP then calculated the cells in r²SCAN+rVV10 at one k-point, without spin. A cell counts as relaxed if no force is over 0.15 eV/Å. A learned potential proposes how the ions follow a strain or a field, and directions in which it slides are pinned. That can leave one cell's modulus a fifth too high. The moduli are Voigt's averages, an upper bound. Neighbours are counted within 1.32 times the cation's usual distance to its three nearest anions, and their means are over the cations. The mean bond length averages each kind of bond's median. The formation energy is from the elements' crystals and molecules, whose runs had their own cutoff and k-meshes, with no correction. The electrons' responses are plain r²SCAN's. The spectrum is of independent electrons on a finer mesh, with the empty bands raised by HSE06's shift. Tauc's line is fitted where α is 30,000 to 200,000 per cm, and no gap is given where it ends well below the cells' lowest transitions. The index is at 633 nm, from ε∞ in a finite field, with that spectrum's dispersion.", "check_against_measurements": {"summary": "Against measurements on dense films and bulk glasses of oxides and oxynitrides, this method's mean error, and its root-mean-square error in a change, were: density 1% low and 5% (45 cases); Young's modulus 18% low and 21% (29 cases); index 1% high and 3% (34 cases); dielectric constant κ 3% low and 37% (76 cases); Tauc gap 13% low and 23% (31 cases, and 1 with no value). Over amorphous materials of all sorts, they were 1% high and 2% for 50 bond lengths, and 1% high and 13% for 53 coordination numbers. No formation energy or thermal conductivity was compared.", "properties": {"density": {"bar": "met", "least_change_taken_as_resolved": "12%"}, "Young's modulus": {"bar": "missed, with an error in a change of 21% (23% among films), against a bar of 11% and 64% for predicting no change", "least_change_taken_as_resolved": "26%"}, "refractive index": {"bar": "missed, with an error in a change of 4.1% among films, against a bar of 3.5% and 19% for predicting no change", "least_change_taken_as_resolved": "7%"}, "dielectric constant κ": {"bar": "missed, with an error in a change of 37% (45% among films), against a bar of 15% and 90% for predicting no change", "least_change_taken_as_resolved": "57%"}, "Tauc gap": {"bar": "missed, with an error in a change of 23%, against a bar of 9% and 39% for predicting no change", "least_change_taken_as_resolved": "26%"}, "mean bond length": {"bar": "missed, with an error in a change of 2.7% among films, against a bar of 2% and 22% for predicting no change", "least_change_taken_as_resolved": "4%"}, "mean coordination number": {"bar": "missed, with an error in a change of 13% (15% among films), against a bar of 10% and 69% for predicting no change", "least_change_taken_as_resolved": "17%"}}}, "density_g_per_cm3": {"mean": 6.284, "standard_error": 0.096, "cells": 6}, "youngs_modulus_gpa": {"mean": 106.315, "standard_error": 5.936, "cells": 6}, "refractive_index": {"mean": 1.91, "standard_error": 0.015, "cells": 4}, "static_dielectric_constant": {"mean": 13.497, "standard_error": 0.734, "cells": 4}, "tauc_gap_ev": {"mean": 5.642, "standard_error": 0.035, "cells": 4}, "mean_coordination": {"mean": 5.629, "standard_error": 0.072, "cells": 6}, "mean_bond_length_angstrom": {"mean": 2.031, "standard_error": 0.008, "cells": 6}, "formation_energy_ev_per_atom": {"mean": -3.48, "standard_error": 0.007, "cells": 6}, "reuss_lower_bound_on_youngs_modulus_gpa": 83.211, "neighbours": {"Hf": {"O": {"number": 6.247, "median_distance_angstrom": 2.103}}, "O": {"Hf": {"number": 1.471, "median_distance_angstrom": 2.103}, "Si": {"number": 0.62, "median_distance_angstrom": 1.63}, "Y": {"number": 0.311, "median_distance_angstrom": 2.328}, "Zr": {"number": 0.476, "median_distance_angstrom": 2.135}}, "Si": {"O": {"number": 4.016, "median_distance_angstrom": 1.63}}, "Y": {"O": {"number": 6.833, "median_distance_angstrom": 2.328}}, "Zr": {"O": {"number": 6.267, "median_distance_angstrom": 2.135}}}, "spectrum": {"note": "Near and below the gap it includes the defect states that so fast a quench leaves.", "photon_energy_ev": [4.6, 5.1, 5.6, 6.1, 6.6, 7.1, 7.6, 8.1, 8.6], "epsilon_2": [0.0, 0.0, 0.039, 0.254, 0.873, 2.076, 3.135, 3.781, 4.066]}, "notes_on_the_results": {"remarks": ["HSE06's highest filled and lowest empty levels at Γ, which may be a defect's, lie 5.35, 5.32, 5.34, 5.31 eV apart in the cells. It puts the six levels on each side of the gap 1.15 eV further apart, on average, than r²SCAN does.", "Tauc's line is fitted to the cells' mean r²SCAN spectrum of independent electrons, raised by that much, where α is 30,000 to 200,000 cm⁻¹. α first reaches 10,000 cm⁻¹ at 5.80 eV and 100,000 cm⁻¹ at 6.55 eV.", "The cells' own indices are 1.907, 1.930, 1.868, 1.934, and those cells' mean density is 6.242 g/cm³."]}, "run_times": ["melt and quench on the learned potential PET-MAD-S 1.6 (with VASP's single points, to correct its pressure), 6 runs (98 to 101 atoms): 6,835 to 7,837 s each on 4 vCPUs (AMD EPYC).", "r²SCAN+rVV10 relaxation in VASP, 6 runs (98 to 101 atoms): 371 to 627 s each on 16 vCPUs (AMD EPYC, Intel Xeon).", "r²SCAN response to a field in VASP, 4 runs (98 to 100 atoms): 738 to 2,245 s each on 16 vCPUs (AMD EPYC, Intel Xeon).", "r²SCAN+rVV10 force constants in VASP, 4 runs (98 to 100 atoms): 590 to 827 s each on 16 vCPUs (AMD EPYC, Intel Xeon).", "r²SCAN+rVV10 elastic constants in VASP, 6 runs (98 to 101 atoms): 963 to 1,398 s each on 16 vCPUs (AMD EPYC).", "HSE06 levels in VASP, 4 runs (98 to 100 atoms): 136 to 272 s each on 16 vCPUs (AMD EPYC, Intel Xeon).", "r²SCAN optical spectrum in VASP, 4 runs (98 to 100 atoms): 583 to 840 s each on 16 vCPUs (AMD EPYC)."]}